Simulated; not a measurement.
{"formula": "AgBi2Se3Cl", "space_group": "P2_1/m", "property": "point defect", "of": {"defect": "Pb on Bi's site", "site": ["Bi", "2e", 0.1912, 0.25, 0.9329]}, "method": {"name": "r²SCAN+rVV10 supercell at one k-point, searched from several starting structures in PBEsol, corrected for its size, and set against HSE06's band edges", "program": "VASP 6.6.1, with our DFT code for the band edges and the permittivity, and pydefect 0.10.1 for the correction", "known_error": "Twenty-four acceptors' levels were 0.26 eV from measured ones on average, and mostly too deep; formation energies were 0.5 eV off for Schottky and Frenkel pairs, nearly all in halides, and a like calculation of neutral oxygen vacancies was 0.8 eV off."}, "notes": ["Spin–orbit coupling is left out, and could move a level in the 6p shell of Pb by half an eV or more, though hardly one in its 6s shell.", "Only the nearest neighbours are listed, so longer bonds may be left out.", "The remaining notes are on the crystal's structure and ground state.", "r²SCAN+rVV10 puts Cu's and Ag's filled d levels too high, so such a compound's gap is typically 0.6 to 1.1 eV too narrow, and can close.", "With spin–orbit coupling a gap in r²SCAN+rVV10 is usually too narrow, so it needn't be nearer the real one than the gap without."], "caution": "Some of these results are doubtful; see the notes after them.", "values": {"host_band_gap_eV": 1.1, "stable_charges": [0, -1], "transition_levels": [{"charges": "0/-1", "above_valence_band_eV": 0.0, "below_conduction_band_eV": 1.1, "kind": "shallow acceptor"}], "formation_energy_with_fermi_level_at_valence_band_top_eV": {"0": 0.9, "-1": 0.9}, "formation_energy_with_fermi_level_in_mid_gap_eV": 0.35, "growth_for_these_energies": {"favours_the_defect": "most", "chemical_potentials_from_elements_at_0_K_eV": {"Pb": -1.59, "Bi": -1.06}, "in_equilibrium_with": ["solid AgBiSe₂ from the Materials Project", "solid AgSe₂ (structure by analogy)", "solid Bi₂Se₃ from the Materials Project", "solid PbCl₂ from the Materials Project"]}}, "structure": {"cell": {"a": 8.025, "b": 4.105, "c": 11.145, "beta": 104.13}, "sites": [["Ag", "2e", 0.0488, 0.25, 0.4136], ["Bi", "2e", 0.1912, 0.25, 0.9329], ["Bi", "2e", 0.5334, 0.25, 0.3425], ["Se", "2e", 0.0458, 0.25, 0.151], ["Se", "2e", 0.2024, 0.25, 0.6649], ["Se", "2e", 0.69, 0.25, 0.5884], ["Cl", "2e", 0.5948, 0.25, 0.9021]], "relaxed_in": "r²SCAN+rVV10", "starting_structure": "a measured one from the Crystallography Open Database"}, "ground_state": {"method": "r²SCAN+rVV10", "program": "our DFT code", "energy_above_hull_meV_per_atom": 0, "magnetic_order": "none"}, "notes_on_the_results": {"notes": ["Charges from +1 to −1 were calculated, in a supercell of 56 atoms whose images lie 11.5 Å apart. There, at one mean-value k-point, away from Γ, VASP relaxed nine defect structures with PBEsol, and then, with r²SCAN+rVV10, the best at each charge that the defect held. A relaxation stops, often at its first step in the second functional, once it is predicted to gain under 4 meV more in the first or 8 meV in the second, and that gain is counted. One that runs out of steps may have up to 50 meV left. The size correction (after Kumagai and Oba) uses a static permittivity of 21 to 115 by axis. Of two sites it is on the one that is lowest at a charge of −1, by 0.12 eV in PBEsol. Its other charges were started only there, and on another site its levels may differ.", "Aligned by the mean electrostatic potential, HSE06's valence-band top lies 0.28 eV below r²SCAN+rVV10's, and its conduction-band bottom 0.13 eV above r²SCAN+rVV10's, whose gap is 0.69 eV with the supercell's settings. These values leave out spin–orbit coupling, which narrows the ground state's gap by 0.23 eV. Unless it is said below, a deep level stays put while those edges move, so its depth changes by that edge's shift.", "The level (0/−1) is shallow: no deeper state of its hole was found by a search that began in PBEsol, and a hydrogen-like model with a calculated band mass of 0.56 free-electron masses binds it by under 0.01 eV.", "At a charge of −1, it has 4 Se at 2.96 to 3.09 Å and 3 Cl at 3.01 to 3.23 Å, where Bi had 4 Se at 2.80 to 3.01 Å and 3 Cl at 3.00 to 3.34 Å.", "Cl₂ is taken as no richer than at 1000 K and 1 bar, and all else is at 0 K. With the Fermi level less than 0.21 eV below the conduction-band bottom its energy is below zero, so it would form until it had pushed the Fermi level back."]}, "run_times": {"this_property": ["Our DFT code, r²SCAN single point (14 atoms, 30 k-points): 15 s on 4 vCPUs (AMD EPYC).", "Our DFT code, r²SCAN single point (14 atoms, 120 k-points): 10 s on 16 vCPUs (AMD EPYC).", "Our DFT code, r²SCAN single point with band energies, 2 runs (14 atoms, 70 k-points): 16 s (bands at 79 k-points) and 20 s (bands at 134 k-points) on 16 vCPUs (AMD EPYC).", "Our DFT code, r²SCAN single point with band energies, 3 runs (14 atoms, 70 k-points): from 20 s (bands at 5 k-points) to 22 s (bands at 10 k-points) on 4 vCPUs (AMD EPYC), summing to 63 s.", "Our DFT code, HSE06 single point with band energies (14 atoms, 48 k-points, bands at 6 k-points): 5.1 min on 16 vCPUs (AMD EPYC).", "Our DFT code, HSE06 single point (14 atoms, 48 k-points): 3.6 min on 16 vCPUs (AMD EPYC).", "Our DFT code, r²SCAN single point with band energies (14 atoms, 70 k-points, bands at 4 k-points): 19 s on 4 vCPUs (AMD EPYC).", "Our DFT code, r²SCAN DFPT Γ-point phonons, permittivity and Born charges with their ground state (14 atoms, 70 k-points, 270-point k-mesh for the density and further k-points of its own for the field's response): 5.3 min on 16 vCPUs (AMD EPYC).", "Our DFT code, r²SCAN DFPT Γ-point phonons with their ground state (14 atoms, 240 k-points): 2.6 min on 16 vCPUs (AMD EPYC).", "pydefect, finite-size charge corrections, 8 runs: 2 to 4 s each on 4 vCPUs, summing to 24 s.", "Its runs, timed or not, include those on the perfect crystal, and any on an element, but not those behind its hull of competing phases."]}}